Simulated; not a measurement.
{"formula": "Au7InGe2", "space_group": "I4/mmm", "property": "plasma frequency and Fermi velocity", "method": {"name": "r²SCAN", "program": "The DFT code and BoltzTraP2 26.3.1", "known_error": "In our tests on 28 metals, its plasma frequencies missed the measured ones by 13% in the median and were mostly too high, most of all in the magnets Fe and FeSn, at 1.7 and 2.6 times the measured."}, "notes": ["BoltzTraP2 interpolated the bands from 1826 irreducible k-points. The sums over the Fermi surface are at 300 K, without spin–orbit coupling. The plasma frequency is Drude's, unscreened. All electrons are taken to have one mean free path λ, which isn't calculated. Correlations that make electrons heavier are left out."], "structure": {"cell": {"a": 4.332, "c": 20.247}, "sites": [["Au", "2a", 0, 0, 0], ["Au", "4d", 0, 0.5, 0.25], ["Au", "8g", 0, 0.5, 0.0975], ["In", "2b", 0, 0, 0.5], ["Ge", "4e", 0, 0, 0.1744]], "relaxed_in": "r²SCAN", "starting_structure": "a calculated one from the Alexandria database"}, "values": {"plasma_frequency_eV": 6.88, "rms_fermi_velocity_1e5_m_per_s": 9.97, "resistivity_times_mean_free_path_1e-16_ohm_m2": 10.7, "lowest_plasma_frequency_eV": 6.51, "highest_plasma_frequency_eV": 7.06, "resistivity_times_mean_free_path_along_best_axis_1e-16_ohm_m2": 10.4, "resistivity_times_mean_free_path_along_worst_axis_1e-16_ohm_m2": 11.4}, "ground_state": {"method": "r²SCAN", "program": "dft", "energy_above_hull_meV_per_atom": 86, "magnetic_order": "none"}, "notes_on_the_results": {"notes": ["The plasma frequency is 7.06 eV in the ab plane and 6.51 along c, with a root mean square of 6.88. On their own k-mesh, these sums have 0.35 states per eV and atom at the Fermi level.", "The resistivity times λ is 10.4 × 10⁻¹⁶ Ω m² in the ab plane and 11.4 along c, with a harmonic mean of 10.7."]}, "run_times": {"this_property": ["r²SCAN single point with band energies (10 atoms, 243 k-points, bands at 60 k-points): 36 s on 4 vCPUs (Intel Xeon).", "r²SCAN single point with band energies, 9 runs (10 atoms, 243 k-points): from 10 s (bands at 264 k-points) to 34 s (bands at 684 k-points) on 16 vCPUs, summing to 2.7 min.", "BoltzTraP2, band interpolation and Boltzmann transport, 5 runs (10 atoms, 7 bands): from 12 s (108 irreducible k-points) to 40 s (1,826 irreducible k-points) on 4 vCPUs (AMD EPYC), summing to 1.8 min.", "Together these used 53 vCPU-minutes."]}}